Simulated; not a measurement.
{"formula": "C6H10Cl6N4Sn", "space_group": "P2_1/c", "property": "Bader charges", "method": {"name": "r²SCAN+rVV10, with Bader's analysis of the density", "program": "our DFT code", "known_error": "In our tests on over 100 crystals, our DFT code's and VASP's mean charges of an element differed by 0.01 e in the median, and by about 0.3 e at most, in perchlorates, where our DFT code's match a calculation with all the electrons."}, "notes": ["Sites are numbered by element in the order of the structure's list, and are given only where an element's atoms differ by 0.05 e or more.", "A Bader charge is not an oxidation state: in a salt it's usually smaller, and in an alloy it also counts how the atoms share the space.", "Our own script averages the atoms' charges, and gives any maximum of the density on a bond between two like atoms of a non-metal or metalloid to those atoms.", "The values leave out spin–orbit coupling.", "The remaining notes are on the crystal's structure and ground state.", "In a crystal of molecules, the gap in r²SCAN+rVV10 was typically 35 to 45% narrower than by G₀W₀ in our tests."], "structure": {"cell": {"a": 7.445, "b": 8.025, "c": 12.134, "beta": 98}, "sites": [["Sn", "2a", 0, 0, 0], ["C", "4e", 0.3768, 0.1611, 0.352], ["C", "4e", 0.4152, 0.6119, 0.8645], ["C", "4e", 0.4178, 0.04, 0.6258], ["N", "4e", 0.2914, 0.0158, 0.3514], ["N", "4e", 0.4463, 0.6291, 0.1342], ["H", "4e", 0.1544, 0.0034, 0.3362], ["H", "4e", 0.2838, 0.0933, 0.6118], ["H", "4e", 0.3137, 0.2175, 0.844], ["H", "4e", 0.3479, 0.718, 0.1238], ["H", "4e", 0.3739, 0.7404, 0.867], ["Cl", "4e", 0.0262, 0.699, 0.0213], ["Cl", "4e", 0.0973, 0.526, 0.3137], ["Cl", "4e", 0.3181, 0.0268, 0.0807]], "relaxed_in": "r²SCAN+rVV10", "starting_structure": "a measured one from the Crystallography Open Database"}, "values": {"mean_charges_e": {"Sn": 2.15, "C": 0.65, "N": -1.34, "H": 0.32, "Cl": -0.64}, "charges_of_unlike_sites_e": {"C1": 1.12, "C2": 0.41, "C3": 0.41, "H1": 0.52, "H2": 0.17, "H3": 0.22, "H4": 0.51, "H5": 0.17}, "mean_basin_volumes_Å3": {"Sn": 12.4, "C": 9.8, "N": 13.2, "H": 4.4, "Cl": 31.6}}, "ground_state": {"method": "r²SCAN+rVV10", "program": "our DFT code", "energy_above_hull_meV_per_atom": 141, "magnetic_order": "none"}, "run_times": {"this_property": ["Our DFT code, r²SCAN+rVV10 single point with Bader charges (54 atoms, 60 k-points): 30 s on 16 vCPUs (AMD EPYC)."]}}